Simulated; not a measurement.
{"formula": "C17H20O3", "space_group": "P-1", "property": "relaxed structure and formation energy", "method": {"name": "r²SCAN+rVV10", "program": "dft", "known_error": "On molecular and organic crystals with hydrogen in our tests, none with a Hubbard U, it put 14 formation energies 0.1 eV per atom below their measured enthalpies, and made volumes 5% too small, on average. Its competing phases and elements may have used any of our builds. Put on one zero, their energies agreed within 0.13 meV per atom in nine of ten, but about one magnetic run in fifty ended in another state."}, "notes": ["The hull is built from a list of measured and predicted phases of these elements, in the same method. Most of those were relaxed by a learned potential and then loosely by DFT, which in a few left the potential's cell as it was.", "The formation energy leaves out zero-point energy, which matters with so much hydrogen.", "The cohesive energy is relative to free atoms, and not to free molecules.", "An organic compound can lie far above the hull and still keep, since its bonds change only over high barriers.", "The groups are judged by their atoms' distances, and leave out bonds to metals.", "A label such as C1 counts that element's sites, in the structure's order.", "The formation energy is relative to graphite, H₂ molecules and O₂ molecules.", "Our list of phases has no other structure of this formula, so none was compared.", "In a crystal of molecules, the gap in r²SCAN+rVV10 was typically 35 to 45% narrower than by G₀W₀ in our tests."], "structure": {"cell": {"a": 6.091, "b": 10.521, "c": 11.271, "alpha": 70.77, "beta": 83.77, "gamma": 79.46}, "sites": [["C", "2i", 0.0224, 0.1133, 0.2606], ["C", "2i", 0.0134, 0.9318, 0.8518], ["C", "2i", 0.0926, 0.3477, 0.098], ["C", "2i", 0.0845, 0.6538, 0.3867], ["C", "2i", 0.0813, 0.658, 0.5995], ["C", "2i", 0.1483, 0.2939, 0.4028], ["C", "2i", 0.1444, 0.2967, 0.6163], ["C", "2i", 0.1848, 0.218, 0.2011], ["C", "2i", 0.2018, 0.6348, 0.2701], ["C", "2i", 0.1754, 0.9974, 0.3507], ["C", "2i", 0.196, 0.6298, 0.4956], ["C", "2i", 0.2169, 0.0709, 0.0735], ["C", "2i", 0.2599, 0.2723, 0.5115], ["C", "2i", 0.2861, 0.2649, 0.2938], ["C", "2i", 0.3581, 0.1155, 0.153], ["C", "2i", 0.4048, 0.9954, 0.2745], ["C", "2i", 0.452, 0.3989, 0.8377], ["H", "2i", 0.0278, 0.3248, 0.0223], ["H", "2i", 0.0651, 0.0324, 0.8202], ["H", "2i", 0.0421, 0.5897, 0.8652], ["H", "2i", 0.1334, 0.8504, 0.6951], ["H", "2i", 0.1115, 0.9012, 0.3771], ["H", "2i", 0.144, 0.8608, 0.9096], ["H", "2i", 0.1731, 0.6421, 0.6814], ["H", "2i", 0.2239, 0.4103, 0.0582], ["H", "2i", 0.2011, 0.1425, 0.9781], ["H", "2i", 0.188, 0.0194, 0.4379], ["H", "2i", 0.2286, 0.2766, 0.7018], ["H", "2i", 0.2917, 0.9715, 0.0648], ["H", "2i", 0.2779, 0.4014, 0.8224], ["H", "2i", 0.373, 0.5907, 0.4989], ["H", "2i", 0.4374, 0.2334, 0.5127], ["H", "2i", 0.459, 0.8997, 0.2535], ["H", "2i", 0.4902, 0.6898, 0.0834], ["H", "2i", 0.5077, 0.1553, 0.1045], ["H", "2i", 0.4629, 0.9908, 0.6748], ["H", "2i", 0.4749, 0.4916, 0.8548], ["O", "2i", 0.108, 0.6439, 0.1772], ["O", "2i", 0.4247, 0.6107, 0.2764], ["O", "2i", 0.4815, 0.2821, 0.2794]], "relaxed_in": "r²SCAN+rVV10", "before_relaxation": {"source": "a measured one from the Crystallography Open Database", "space_group": "P-1", "cell": {"a": 6.174, "b": 10.801, "c": 11.456, "alpha": 71.66, "beta": 83.76, "gamma": 78.36}, "sites": [["C", "2i", 0.0202, 0.1085, 0.2649], ["C", "2i", 0.0203, 0.938, 0.8436], ["C", "2i", 0.0642, 0.3371, 0.103], ["C", "2i", 0.0734, 0.655, 0.3893], ["C", "2i", 0.0849, 0.6617, 0.5971], ["C", "2i", 0.1432, 0.2918, 0.4], ["C", "2i", 0.154, 0.299, 0.6078], ["C", "2i", 0.1696, 0.2128, 0.2023], ["C", "2i", 0.1831, 0.6346, 0.2728], ["C", "2i", 0.1829, 0.9987, 0.349], ["C", "2i", 0.192, 0.634, 0.493], ["C", "2i", 0.2004, 0.0677, 0.0774], ["C", "2i", 0.2611, 0.2735, 0.5037], ["C", "2i", 0.2738, 0.2621, 0.2903], ["C", "2i", 0.3426, 0.1144, 0.1517], ["C", "2i", 0.4036, 0.9995, 0.2689], ["C", "2i", 0.4785, 0.3982, 0.8398], ["H", "2i", 0.0128, 0.3108, 0.0379], ["H", "2i", 0.0521, 0.0294, 0.8142], ["H", "2i", 0.0616, 0.6146, 0.8599], ["H", "2i", 0.1174, 0.8577, 0.6917], ["H", "2i", 0.1337, 0.9102, 0.3705], ["H", "2i", 0.1455, 0.8783, 0.8913], ["H", "2i", 0.167, 0.649, 0.6667], ["H", "2i", 0.1743, 0.3944, 0.0678], ["H", "2i", 0.1773, 0.1315, 0.9942], ["H", "2i", 0.1984, 0.0194, 0.4274], ["H", "2i", 0.2356, 0.2852, 0.6779], ["H", "2i", 0.2689, 0.9794, 0.0695], ["H", "2i", 0.3207, 0.3992, 0.8348], ["H", "2i", 0.3466, 0.6007, 0.4922], ["H", "2i", 0.4167, 0.2433, 0.5022], ["H", "2i", 0.4539, 0.9125, 0.2495], ["H", "2i", 0.4623, 0.6766, 0.0906], ["H", "2i", 0.4715, 0.1526, 0.1037], ["H", "2i", 0.475, 0.984, 0.688], ["H", "2i", 0.4976, 0.4813, 0.8517], ["O", "2i", 0.0849, 0.6378, 0.1863], ["O", "2i", 0.404, 0.6155, 0.273], ["O", "2i", 0.4649, 0.2801, 0.2717]]}}, "values": {"formation_energy_eV_per_atom": -0.199, "energy_above_hull_meV_per_atom": 153, "cohesive_energy_eV_per_atom": 4.86, "band_gap_eV": 3.04, "gap_is_direct": true, "least_direct_gap_eV": 3.04, "density_g_per_cm3": 1.35, "volume_Å3_per_atom": 8.37, "magnetic_order": "none", "covalent_groups_of_non_metals_per_formula_unit": {"C17H20O3": 1}, "dimensions_of_bonding": 0, "is_polar": false, "nearest_neighbours_Å": {"C–H": 1.08, "C–O": 1.22, "C–C": 1.38}, "neighbours": {"C1 and C15": "1 H at 1.09 Å and 3 C at 1.53 to 1.55 Å", "C2, C10, C12 and C16": "2 H at 1.09 Å (107° apart) and 2 C at 1.53 to 1.56 Å (C–C–C 103 to 104°)", "C3": "3 H at 1.09 Å and 1 C at 1.53 Å", "C4 and C6": "3 C at 1.39 to 1.50 Å", "C5, C7, C11 and C13": "1 H at 1.08 Å and 2 C at 1.38 to 1.40 Å (C–C–C 120°)", "C8": "4 C (1 at 1.52, 1 at 1.53 and 2 at 1.55 Å)", "C9": "2 O at 1.22 and 1.34 Å (123° apart) and 1 C at 1.48 Å", "C14": "1 O at 1.22 Å and 2 C at 1.50 and 1.52 Å", "C17": "3 H at 1.09 Å and 1 O at 1.44 Å", "H1, H2, H3, H4, H5, H6, H7, H8, H9, H10, H11, H12, H13, H14, H15, H16, H17, H18, H19 and H20": "1 C at 1.08 to 1.09 Å", "O1 and O3": "1 C at 1.22 Å", "O2": "2 C at 1.34 and 1.44 Å (115° apart)"}, "lowest_mixture_of_other_formulas": [{"formula": "CH4", "space_group": "I-43m", "share_of_atoms": 0.438, "formation_energy_eV_per_atom": -0.258, "structure_is_from": "the Materials Project"}, {"formula": "C", "share_of_atoms": 0.338}, {"formula": "H2O", "space_group": "R-3", "share_of_atoms": 0.225, "formation_energy_eV_per_atom": -1.067, "structure_is_from": "the Materials Project"}], "energy_above_that_mixture_meV_per_atom": 153}, "measured": ["Measured at 173 K: a = 6.174 Å, b = 10.801 Å, c = 11.456 Å, α = 71.66°, β = 83.76° and γ = 78.36° (Journal of the American Chemical Society, 2004; COD 4112363). The relaxed volume is 5.6% smaller. In the measured cell, the relaxed fractional coordinates put every atom but H within 0.23 Å of its measured place, and every H within 0.38 Å. A measured place of H is often rough, above all where it was found with X-rays, which hardly see H and put it too near the atom that it is bonded to."], "notes_on_the_results": {"notes": ["DFT reaches this structure both by itself and after a learned potential has taken the relaxation's first steps. No distortion of lower symmetry was looked for, except any that an order of spins or orbitals brings, so the crystal may be unstable against one.", "Its volume ends 6% smaller than in the measured structure from which it began. The calculation leaves out thermal and zero-point expansion.", "The strongest bonds, judged by their lengths, form separate C₁₇H₂₀O₃ groups, and the shortest contact between those is H–H at 2.09 Å. Between atoms other than H it is C–O at 3.26 Å.", "No moments survive from a start with parallel spins.", "The band gap is direct, at Γ. The valence bands are as high at the zone-boundary point k = (0, 0, 0.5), to within 0.01 eV. Here k is in the reciprocal axes of the conventional cell."]}, "run_times": {"relaxation_and_ground_state": ["The learned potential PET-MAD, first guess at the structure, which DFT may not use (80 atoms): 96 s on 4 vCPUs (AMD EPYC).", "r²SCAN+rVV10 single point, 2 runs (80 atoms, 16 k-points, spin-polarised): 15 to 33 s each on 16 vCPUs.", "r²SCAN+rVV10 relaxation, 5 runs (80 atoms): from 8 s (16 k-points, 2 steps) to 71 s (16 k-points, 14 steps) on 16 vCPUs, summing to 2.8 min.", "r²SCAN+rVV10 single point with band energies, 2 runs (80 atoms, 16 k-points): 17 s (bands at 36 k-points) and 43 s (bands at 81 k-points) on 16 vCPUs.", "Together these used 79 vCPU-minutes."]}}